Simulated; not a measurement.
{"formula": "BaNi3", "space_group": "R-3m", "property": "magnetic moments under pressure", "method": {"name": "r²SCAN, from cells of slightly less and more volume with the shape and atoms relaxed, at 0 K", "program": "dft", "known_error": "In our tests of r²SCAN on three strongly magnetic metals, the net moment's fall with pressure was within 12% of the measured one in two of them, but three times too small in YFe₂, and in 29 crystals whose d ln m/d ln V was 1 or more, another meta-GGA found no magnetic order in half, and typically differed by a factor of two in the rest."}, "caution": "The crystal's structure or ground state is in some doubt; see the notes after the results.", "values": {"log_moment_slope_with_log_volume": 5.77, "hydrostatic_bulk_modulus_GPa": 75.2}, "structure": {"cell": {"a": 4.086, "c": 15.95}, "sites": [["Ba", "3a", 0, 0, 0], ["Ni", "3b", 0, 0, 0.5], ["Ni", "6c", 0, 0, 0.1803]], "relaxed_in": "r²SCAN", "starting_structure": "a calculated one from the Alexandria database"}, "ground_state": {"method": "r²SCAN", "program": "dft", "energy_above_hull_meV_per_atom": 32, "magnetic_order": "ferromagnetic", "kind_of_order_is_decided_in_this_method": false}, "notes_on_the_results": {"notes": ["With 2% less and more volume (steps of 0.02 in ln V), and the shape and atoms relaxed, in the same magnetic order, the pressure changes by +1.57 and −1.44 GPa, which is a bulk modulus of 75.2 GPa. Each 1% of volume changes a by 0.25% and c by 0.49%.", "The integral of the spin density's size, which is 0.22 μB per atom, changes by −8.98% when squeezed and by +14.09% when stretched, so d ln m/d ln V is 5.77. The net moment changes by −0.039 and +0.064 μB per formula unit.", "The remaining notes are on the crystal's structure and ground state.", "Learned potentials relaxed some other structures of this formula and put them higher, and DFT didn't calculate them, so one may still be lower.", "The magnetic order is undecided, since the lowest states are too close to rank with confidence. DFT often gives a metal weak moments that the real one lacks, so this one's may not be real."]}, "run_times": {"this_property": ["r²SCAN relaxation in a fixed cell, 5 runs (4 atoms, 2,560 k-points, spin-polarised): from 18 s to 29 s (both of those: 3 steps) on 16 vCPUs (Intel Xeon), summing to 2.0 min."]}}